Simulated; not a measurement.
{"formula": "La2Pd3Zn5", "space_group": "Ibam", "property": "optical response and colour of a metal", "method": {"name": "r²SCAN", "program": "dft", "known_error": "In our tests on 21 metals, its reflectance near 633 nm missed the measured one by 4 percentage points in the median, but by 19 to 28 in copper, TiN and AuAl₂, and in an earlier test by 38 in VN."}, "notes": ["The spectrum is that of independent particles, without local fields or spin–orbit coupling. The free electrons' damping isn't calculated, but taken as 0.1 eV. The transitions between bands are smeared by 0.1 eV, and their lifetimes, which would smooth peaks and dips, are left out.", "A reflectance is a flat surface's at normal incidence, and the colour is that of its mirror reflection in daylight. They and ε are means over polarisations. The film is free-standing and has that mean ε, and the sunlight is AM1.5G. The sphere is far smaller than the wavelength, and a value for a range is a mean over photon energy.", "r²SCAN misplaces the f levels of La, so the transitions from or to them are unreliable.", "The lowest plasmon is taken as the first energy at which ε₁ rises through zero with an ε₂ under 2, or under 5 if that zero is sharp. The strongest peak of energy loss can lie far higher. Over 8 eV ε₁ often grazes zero, so the plasmon can be many eV wide, and another zero could have counted. Its energy hasn't been tested against measurement."], "structure": {"cell": {"a": 10.512, "b": 12.106, "c": 6.072}, "sites": [["La", "8j", 0.2285, 0.1253, 0], ["Pd", "4a", 0, 0, 0.25], ["Pd", "8j", 0.1532, 0.3882, 0], ["Zn", "4b", 0.5, 0, 0.25], ["Zn", "8g", 0, 0.2804, 0.25], ["Zn", "8j", 0.1079, 0.8592, 0]], "relaxed_in": "r²SCAN", "starting_structure": "a calculated one from the Alexandria database"}, "values": {"unscreened_plasma_energy_of_free_electrons_eV": 3.56, "least_unscreened_plasma_energy_over_polarisations_eV": 3.28, "polarisation_of_plasmon_and_onset": "along c", "lowest_plasmon_eV": 11.51, "interband_onset_eV": null, "reflectance_percent": {"450 nm": 52, "550 nm": 62, "633 nm": 65, "650 nm": 66}, "permittivity_at_633_nm": {"ε1": -9.5, "ε2": 14}, "interband_ε2": {"0.5 eV": 122, "0.75 eV": 74, "1 eV": 44, "1.25 eV": 29, "1.5 eV": 20, "2 eV": 13, "3 eV": 7.9, "5 eV": 5.6}, "plasmonic_quality_−ε1/ε2_at_633_nm": 0.69, "colour_CIELAB": {"L*": 83, "a*": -1, "b*": 9, "C*": 9}, "sunlight_absorbed_by_an_opaque_piece_percent": 32, "daylight_through_a_10_nm_film_percent": 32, "width_of_hyperbolic_range_eV": 0.0, "absorption_of_a_small_sphere_in_water_um2_per_um3": {"400 to 700 nm": 25, "700 to 1350 nm": 4.1}, "mean_interband_ε2_from_800_to_2500_nm": 51}, "ground_state": {"method": "r²SCAN", "program": "dft", "energy_above_hull_meV_per_atom": 32, "magnetic_order": "none"}, "notes_on_the_results": {"notes": ["The free electrons' plasma energy is 3.56 eV (3.3 along a, 3.6 along b and 3.8 along c). The plasmon is given for light polarised along c, where the crystal conducts best. That polarisation's ε₁ first rises through zero at 6.82 eV, but with an ε₂ of 3.3 that is too damped to count as a plasmon. With such a loss a zero counts only if its width is under a fifth of its energy, and this one's width is 3.94 eV. The lowest zero that is sharp, or has little loss, is the plasmon at 11.51 eV.", "For light polarised along c, the ε₂ of the transitions between bands is already over 1 at 0.3 eV, the lowest energy that is looked at, so no onset is given. A clear window, in which it stays under 1 just above the plasmon, is looked for only where the plasmon lies under 5 eV.", "At 633 nm, depending on the polarisation, it reflects 66% along a, 63% along b and 65% along c, a contrast of 3 points.", "The absorption of a small sphere of it in water has no strong, clear peak between 0.5 and 5 eV, but rises to 88 μm² per μm³ by 5 eV. The sphere's plasmon needs ε₁ near −3.5 and a small ε₂.", "From 6.82 eV to 7.05 eV, ε₁ is negative for one polarisation and positive for another, and that is the widest of several such stretches. But to count as hyperbolic it has to be larger in size than ε₂ in both, and no such range is 0.05 eV wide. Within that stretch it comes nearest at 6.96 eV, where ε is −0.33 + 3.2i along a, −0.58 + 2.8i along b and 0.19 + 3.7i along c."]}, "run_times": {"this_property": ["r²SCAN single point with independent-particle optics (20 atoms, 160 k-points, 80-point k-mesh for the optics, 328 bands, k·p interpolation between the k-points): 1.9 min on 16 vCPUs (Intel Xeon)."]}}